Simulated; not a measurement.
{"formula": "Fe3SnGe2", "space_group": "P6/mmm", "property": "altermagnetism and spin splitting", "method": {"name": "r²SCAN", "program": "dft", "known_error": "Its classing of a given order agreed with a second analysis for all 137 antiferromagnets in our tests, so it is as sure as the calculated order and structure."}, "notes": ["The values leave out spin–orbit coupling.", "The remaining notes are on the crystal's structure and ground state.", "r²SCAN puts the magnetic metals Cr, Fe and Co too low in energy beside many of their compounds, so one that has been made can seem unstable, most of all where that element is among its competing phases. r²SCAN puts grey tin, the reference for Sn, about 0.1 eV per atom too far below white tin, the metal (against the real difference in Mehl et al., arXiv:2010.07168). So a metal's formation energy can be about 0.1 eV too high for each Sn atom, as our fit to measured intermetallics also finds, with a wide scatter. That changes its energy above the hull only where elemental Sn is a competing phase.", "r²SCAN can give a metal moments that are too large, or that the real one lacks, and can choose the wrong order."], "values": {"is_altermagnet": false, "largest_spin_moment_within_a_sphere_μB": 2.42}, "structure": {"cell": {"a": 5.203, "c": 4.011}, "sites": [["Fe", "3f", 0.5, 0, 0], ["Sn", "1a", 0, 0, 0], ["Ge", "2d", "1/3", "2/3", 0.5]], "relaxed_in": "r²SCAN", "starting_structure": "a calculated one from the Open Quantum Materials Database"}, "ground_state": {"method": "r²SCAN", "program": "dft", "energy_above_hull_meV_per_atom": 95, "magnetic_order": "antiferromagnetic"}, "notes_on_the_results": {"notes": ["In the calculated order, spins are parallel out to 2.60 Å, and opposed in all of the Fe–Fe pairs at 4.01 Å and in none at 4.51 Å. The real crystal's pattern can be another.", "It isn't an altermagnet, since a translation takes one spin's atoms to the other's, which makes the two spins' bands the same at every k-point. None of the orders that were searched is one."]}}